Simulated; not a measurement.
{"formula": "Mg7IrPt2", "space_group": "P3m1", "property": "Mössbauer parameters", "of": {"nucleus": "193Ir"}, "method": {"name": "r²SCAN", "program": "dft", "known_error": "These runs use's own PAW data, which differ from the ground state's."}, "notes": ["Spin–orbit coupling is left out, which can move the gradients at and beside Ir and Pt. In our tests it moved some heavy elements' by next to nothing, and Bi's in Bi₂Se₃ by over half."], "structure": {"cell": {"a": 4.497, "c": 10.764}, "sites": [["Mg", "1a", 0, 0, 0], ["Mg", "1a", 0, 0, 0.2557], ["Mg", "1a", 0, 0, 0.5215], ["Mg", "1b", "1/3", "2/3", 0.3699], ["Mg", "1b", "1/3", "2/3", 0.8507], ["Mg", "1c", "2/3", "1/3", 0.1414], ["Mg", "1c", "2/3", "1/3", 0.6771], ["Ir", "1b", "1/3", "2/3", 0.1114], ["Pt", "1a", 0, 0, 0.7603], ["Pt", "1c", "2/3", "1/3", 0.4145]], "relaxed_in": "r²SCAN", "starting_structure": "a calculated one from the Alexandria database"}, "values": {"sites": {"Ir": {"isomer_shift_mm_per_s": 1.23, "quadrupole_splitting_mm_per_s": 0.25, "Vzz_1e21_V_per_m2": 1.59, "asymmetry": 0, "Vzz_axis": "along c (towards a neighbouring Mg)"}}}, "ground_state": {"method": "r²SCAN", "program": "dft", "energy_above_hull_meV_per_atom": 61, "magnetic_order": "none"}, "notes_on_the_results": {"notes": ["The parameters are for atoms at rest. Velocities are for the γ ray of 73 keV. The splitting has the sign of eQVzz, for the ground level's tabulated quadrupole moment Q of +751 mb (Stone, IAEA, INDC(NDS)-0833, 2021).", "At Ir, a coarser mesh of k-points changes the quadrupole splitting by 0.02 mm/s.", "By Löwdin's projections in the DFT code, Ir's d orbitals hold 8.88 electrons, and dxy + dx²−y² − (dxz + dyz)/2 − dz² is +0.01, with z along the axis of Vzz. These counts move charge from anions to cations, so they compare only between sites with like neighbours, and to about 0.03 electron. A positive imbalance makes Vzz more positive, but uneven p orbitals, which aren't counted, often outweigh it.", "The isomer shift is against Ir metal, from the density at the nucleus by a straight line that is fitted to the measured shifts of 7 sites. So few sites make the known error itself unsure, and five of them are complex ions, which we calculated in salts of our own choice."]}, "run_times": {"this_property": ["r²SCAN single point with electric field gradients (10 atoms, 2,592 k-points): 63 s on 4 vCPUs (Intel Xeon).", "r²SCAN single point with electric field gradients on a coarser k-mesh as a check (10 atoms, 1,125 k-points): 77 s on 4 vCPUs (Intel Xeon).", "r²SCAN single point (10 atoms, 605 k-points): 39 s on 4 vCPUs (AMD EPYC).", "Together these used 12 vCPU-minutes."]}}